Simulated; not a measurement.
{"material": "amorphous Sn₅₂In₂₆Ga₂₂ oxide", "family": "amorphous oxide semiconductors", "design": {"base": "Sn", "second": "Ga", "second_percent": 22, "third": "In", "third_percent": 26, "fourth": null, "fourth_percent": 0}, "nominal_atomic_percent": {"Ga": 7.97, "In": 9.42, "O": 63.77, "Sn": 18.84}, "method": "One cell of this glass, which learned potentials quenched from the melt and DFT then relaxed. One cell's values scatter about the glass's. Springs kept the hot anions from pairing. So fast a quench leaves more disorder than a real glass has, and the composition may really crystallise or unmix. VASP then calculated the cells in r²SCAN+rVV10 at one k-point, without spin. A cell counts as relaxed if no force is over 0.15 eV/Å. A learned potential proposes how the ions follow a strain or a field, and directions in which it slides are pinned. That can leave one cell's modulus a fifth too high. The moduli are Voigt's averages, an upper bound. Neighbours are counted within 1.32 times the cation's usual distance to its three nearest anions, and their means are over the cations. The mean bond length averages each kind of bond's median. The formation energy is from the elements' crystals and molecules, whose runs had their own cutoff and k-meshes, with no correction. The electrons' responses are plain r²SCAN's. The spectrum is of independent electrons on a finer mesh, with the empty bands raised by HSE06's shift. Tauc's line is fitted where α is 30,000 to 200,000 per cm, and no gap is given where it ends well below the cells' lowest transitions. The index is at 633 nm, from ε∞ in a finite field, with that spectrum's dispersion.", "check_against_measurements": {"summary": "Against measurements on dense films and bulk glasses of oxides and oxynitrides, this method's mean error, and its root-mean-square error in a change, were: density 1% low and 5% (45 cases); Young's modulus 18% low and 21% (29 cases); index 1% high and 3% (34 cases); dielectric constant κ 3% low and 37% (76 cases); Tauc gap 13% low and 23% (31 cases, and 1 with no value). Over amorphous materials of all sorts, they were 1% high and 2% for 50 bond lengths, and 1% high and 13% for 53 coordination numbers. No formation energy or thermal conductivity was compared.", "properties": {"density": {"bar": "met", "least_change_taken_as_resolved": "12%"}, "Young's modulus": {"bar": "missed, with an error in a change of 21% (23% among films), against a bar of 11% and 64% for predicting no change", "least_change_taken_as_resolved": "26%"}, "refractive index": {"bar": "missed, with an error in a change of 4.1% among films, against a bar of 3.5% and 19% for predicting no change", "least_change_taken_as_resolved": "7%"}, "dielectric constant κ": {"bar": "missed, with an error in a change of 37% (45% among films), against a bar of 15% and 90% for predicting no change", "least_change_taken_as_resolved": "57%"}, "mean bond length": {"bar": "missed, with an error in a change of 2.7% among films, against a bar of 2% and 22% for predicting no change", "least_change_taken_as_resolved": "4%"}, "mean coordination number": {"bar": "missed, with an error in a change of 13% (15% among films), against a bar of 10% and 69% for predicting no change", "least_change_taken_as_resolved": "17%"}}}, "atoms_in_the_cell": {"Ga": 8, "In": 10, "O": 65, "Sn": 19}, "density_g_per_cm3": 6.421, "youngs_modulus_gpa": 123.7, "mean_coordination": 5.568, "mean_bond_length_angstrom": 2.064, "formation_energy_ev_per_atom": -1.796, "bulk_modulus_gpa": 105.143, "shear_modulus_gpa": 47.434, "failures": [], "structure_from_the_learned_potential": {"cubic_cell_side_angstrom": 10.923, "positions_angstrom": {"Ga": [[9.472, 4.536, 5.888], [6.882, 10.403, 1.813], [1.507, 3.625, 4.865], [5.16, 10.53, 8.315], [3.355, 8.709, 6.868], [3.385, 5.087, 9.292], [9.44, 2.61, 10.674], [6.947, 4.45, 10.343]], "In": [[0.864, 4.183, 8.123], [0.437, 7.613, 6.187], [8.171, 1.867, 4.961], [0.642, 9.782, 8.826], [8.889, 9.558, 3.846], [10.425, 5.534, 10.914], [5.136, 2.558, 1.038], [1.582, 1.85, 10.257], [7.862, 7.487, 1.275], [4.867, 3.304, 4.524]], "O": [[10.499, 6.211, 4.986], [5.379, 5.817, 5.091], [0.507, 0.564, 7.341], [8.894, 0.192, 6.338], [4.389, 1.218, 4.075], [4.85, 9.371, 9.697], [4.275, 7.196, 2.814], [1.326, 4.794, 3.372], [4.96, 8.986, 4.762], [7.078, 0.186, 4.211], [3.198, 4.143, 5.457], [5.61, 0.496, 1.025], [8.425, 5.631, 6.812], [7.339, 6.218, 3.01], [10.577, 1.076, 0.186], [8.34, 1.38, 9.759], [1.399, 7.951, 3.22], [6.51, 10.432, 7.097], [2.707, 8.606, 0.542], [3.191, 1.46, 0.813], [7.388, 8.184, 8.427], [4.639, 1.042, 9.232], [9.472, 10.322, 8.705], [3.951, 10.437, 6.863], [3.865, 3.364, 2.574], [5.866, 7.222, 0.396], [9.982, 0.838, 4.141], [4.703, 7.543, 7.384], [2.311, 5.686, 7.776], [9.098, 2.687, 1.657], [2.155, 10.811, 9.864], [0.875, 6.622, 1.161], [10.76, 2.554, 9.028], [8.788, 10.844, 1.899], [2.758, 7.463, 5.514], [6.834, 5.813, 9.15], [1.277, 2.244, 2.359], [7.788, 8.381, 5.29], [3.864, 6.794, 9.75], [8.95, 6.985, 10.518], [8.763, 4.217, 10.195], [6.635, 4.102, 1.221], [2.736, 3.242, 8.993], [2.316, 10.259, 4.651], [10.709, 9.251, 10.713], [9.558, 5.375, 1.953], [3.623, 10.12, 2.337], [7.006, 8.815, 2.772], [9.826, 8.154, 2.414], [1.678, 1.777, 4.792], [7.469, 9.446, 0.224], [6.75, 3.044, 3.777], [10.568, 9.309, 5.168], [3.324, 5.036, 0.452], [0.887, 10.625, 2.287], [9.213, 3.721, 4.261], [10.644, 5.729, 8.843], [8.734, 2.807, 6.765], [5.5, 3.351, 9.997], [4.704, 4.679, 7.883], [1.661, 8.634, 7.534], [5.378, 2.078, 6.396], [9.82, 8.045, 7.561], [0.297, 3.881, 6.194], [0.842, 3.781, 0.192]], "Sn": [[2.133, 3.999, 1.726], [10.906, 6.391, 3.065], [0.786, 8.742, 1.425], [9.5, 1.359, 7.907], [5.695, 7.496, 9.252], [3.774, 10.469, 0.217], [8.742, 6.52, 8.528], [9.053, 10.504, 10.677], [8.286, 9.323, 7.042], [6.268, 7.417, 4.227], [8.025, 4.25, 2.705], [0.573, 0.144, 5.406], [10.411, 1.251, 2.229], [3.192, 8.619, 3.764], [3.915, 6.964, 0.86], [3.868, 5.85, 6.408], [2.64, 0.831, 3.097], [5.391, 0.043, 5.385], [4.733, 2.711, 8.204]]}}, "structure_relaxed_by_dft": {"cubic_cell_side_angstrom": 10.895, "positions_angstrom": {"Ga": [[9.437, 4.529, 5.865], [6.86, 10.441, 1.939], [1.503, 3.609, 4.84], [5.151, 10.507, 8.288], [3.353, 8.699, 6.828], [3.365, 5.075, 9.263], [9.405, 2.607, 10.629], [6.915, 4.458, 10.321]], "In": [[0.855, 4.164, 8.093], [0.45, 7.556, 6.204], [8.158, 1.853, 4.923], [0.632, 9.748, 8.816], [8.909, 9.503, 3.844], [10.409, 5.529, 10.881], [5.122, 2.57, 1.056], [1.572, 1.836, 10.213], [7.81, 7.494, 1.259], [4.866, 3.317, 4.519]], "O": [[10.461, 6.185, 4.979], [5.376, 5.785, 5.072], [0.495, 0.56, 7.334], [8.853, 0.187, 6.296], [4.387, 1.228, 4.05], [4.847, 9.354, 9.68], [4.268, 7.155, 2.799], [1.35, 4.807, 3.365], [4.949, 8.954, 4.766], [7.042, 0.181, 4.11], [3.19, 4.131, 5.454], [5.608, 0.525, 1.046], [8.374, 5.619, 6.79], [7.358, 6.196, 3.01], [10.545, 1.066, 0.18], [8.288, 1.379, 9.719], [1.397, 7.932, 3.208], [6.494, 10.403, 7.053], [2.704, 8.597, 0.547], [3.166, 1.467, 0.83], [7.365, 8.181, 8.423], [4.622, 1.037, 9.229], [9.423, 10.292, 8.68], [3.932, 10.438, 6.842], [3.853, 3.374, 2.583], [5.836, 7.182, 0.388], [9.98, 0.825, 4.139], [4.703, 7.527, 7.354], [2.284, 5.679, 7.737], [9.049, 2.665, 1.642], [2.154, 10.775, 9.841], [0.91, 6.601, 1.144], [10.712, 2.547, 8.998], [8.791, 10.801, 1.918], [2.751, 7.426, 5.489], [6.799, 5.803, 9.108], [1.256, 2.264, 2.391], [7.778, 8.354, 5.283], [3.818, 6.8, 9.71], [8.92, 6.966, 10.501], [8.736, 4.225, 10.156], [6.612, 4.113, 1.228], [2.722, 3.215, 8.947], [2.332, 10.218, 4.641], [10.659, 9.23, 10.692], [9.579, 5.324, 1.948], [3.646, 10.092, 2.333], [6.974, 8.773, 2.786], [9.807, 8.12, 2.403], [1.702, 1.76, 4.802], [7.408, 9.449, 0.268], [6.739, 3.034, 3.764], [10.571, 9.262, 5.173], [3.333, 4.997, 0.435], [0.904, 10.606, 2.271], [9.212, 3.693, 4.232], [10.615, 5.717, 8.805], [8.692, 2.8, 6.739], [5.469, 3.35, 9.976], [4.691, 4.673, 7.865], [1.664, 8.626, 7.518], [5.362, 2.079, 6.382], [9.8, 8.018, 7.556], [0.288, 3.85, 6.171], [0.844, 3.765, 0.176]], "Sn": [[2.126, 3.989, 1.715], [10.884, 6.376, 3.059], [0.792, 8.725, 1.413], [9.459, 1.354, 7.875], [5.666, 7.482, 9.223], [3.784, 10.458, 0.215], [8.708, 6.498, 8.51], [8.99, 10.476, 10.656], [8.27, 9.293, 7.03], [6.268, 7.387, 4.219], [8.017, 4.237, 2.691], [0.601, 0.129, 5.403], [10.387, 1.253, 2.222], [3.195, 8.586, 3.741], [3.886, 6.936, 0.849], [3.859, 5.836, 6.387], [2.642, 0.831, 3.083], [5.371, 0.046, 5.355], [4.709, 2.702, 8.191]]}}, "run_times": ["melt and quench on the learned potential PET-MAD-S 1.6 (with VASP's single points, to correct its pressure), 6 runs (97 to 102 atoms): 2,399 to 4,241 s each on 16 vCPUs (AMD EPYC, Intel Xeon).", "r²SCAN+rVV10 relaxation in VASP, 6 runs (97 to 102 atoms): 597 to 3,976 s each on 16 vCPUs (AMD EPYC, Intel Xeon).", "r²SCAN response to a field in VASP, 4 runs (97 to 102 atoms): 2,437 to 3,760 s each on 16 vCPUs (AMD EPYC, Intel Xeon).", "r²SCAN+rVV10 force constants in VASP, 4 runs (97 to 102 atoms): 1,841 to 2,540 s each on 16 vCPUs (AMD EPYC, Intel Xeon).", "r²SCAN+rVV10 elastic constants in VASP, 6 runs (97 to 102 atoms): 2,125 to 4,212 s each on 16 vCPUs (AMD EPYC, Intel Xeon).", "HSE06 levels in VASP, 4 runs (97 to 102 atoms): 295 to 416 s each on 16 vCPUs (AMD EPYC).", "r²SCAN optical spectrum in VASP, 4 runs (97 to 102 atoms): 1,021 to 2,635 s each on 16 vCPUs (AMD EPYC, Intel Xeon)."]}